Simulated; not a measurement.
{"formula": "VMn2NiP2", "space_group": "Pmc2_1", "property": "surface energy and work function", "of": {"face": "(1 0 2)", "terminations": ["P, with V at 0.21 Å beneath it as cut", "P, with Mn at 0.20 Å beneath it as cut"]}, "method": {"name": "r²SCAN on a slab", "program": "dft", "known_error": "In our r²SCAN tests on four faces of Fe and Ni, work functions were 0.25 to 1.0 eV too low, and Fe's mean surface energy matched measurement; other magnets' are untested."}, "notes": ["The slab was started in the crystal's magnetic order, and no other was tried at the face.", "The surface stress is rough: in our test on one face of a metal, it went from 0.8 to 1.9 N/m with the mesh and the thickness.", "The moments are sizes, for each element's outermost atoms, however deep those lie. Each is within a sphere whose radius is about 0.4 of its atom's shortest bond, so a change in that bond at the face changes the value by that alone.", "The slab's two sides differ, so its energy and stress are their means, and any pair of numbers is in the order of the terminations.", "The slab is bare and stoichiometric. A learned potential (PET-OMat) chose its cut and starting positions, from which r²SCAN relaxed it, with its middle held. A reconstruction may have been missed, and no other thickness was tried.", "The remaining notes are on the crystal's structure and ground state.", "A non-collinear magnetic order, of which none was calculated, may be lower.", "r²SCAN can give a metal moments that are too large, or that the real one lacks, and can choose the wrong order.", "r²SCAN's large moments on Mn made several metals' volumes over 5% too large in our tests."], "caution": "The crystal's structure or ground state is in some doubt; see the notes after the results.", "values": {"mean_surface_energy_J_per_m2": 1.37, "work_function_eV": [4.37, 4.36], "mean_tensile_surface_stress_averaged_over_directions_N_per_m": 1.2, "outer_atoms_move_out_from_slab_middle_A": [{"P": 0.05}, {"P": 0.01}], "moment_within_spheres_of_topmost_atoms_μB": [{"V": 1.71, "Mn": 3.59}, {"V": 1.59, "Mn": 3.8}], "their_moment_within_spheres_in_the_crystal_μB": [{"V": 1.53, "Mn": 2.26}, {"V": 1.53, "Mn": 3.53}]}, "structure": {"cell": {"a": 3.563, "b": 6.868, "c": 5.994}, "sites": [["V", "2a", 0, 0.0779, 0], ["Mn", "2a", 0, 0.3097, 0.3953], ["Mn", "2b", 0.5, 0.4231, 0.0623], ["Ni", "2b", 0.5, 0.1801, 0.6742], ["P", "2a", 0, 0.3718, 0.7697], ["P", "2b", 0.5, 0.1224, 0.2967]], "relaxed_in": "r²SCAN", "starting_structure": "a calculated one, made by putting other elements into a structure from the Materials Project or the Crystallography Open Database and relaxing it with the learned potential PET-OMat", "slab": {"atoms": 72, "thickness_A": 13.8, "surface_cell": {"a": 6.87, "b": 9.31, "gamma": 90.4}}}, "ground_state": {"method": "r²SCAN", "program": "dft", "energy_above_hull_meV_per_atom": 16, "magnetic_order": "antiferromagnetic"}, "notes_on_the_results": {"notes": ["The cut breaks 12.5 Mn–P (2.26 to 2.63 Å), 6.3 Mn–Mn (2.73 to 2.79 Å), 6.3 Mn–Ni (2.58 to 2.86 Å), 6.3 Ni–P (2.29 to 2.30 Å), 6.3 V–Mn (2.85 to 3.00 Å), 6.3 V–Ni (2.70 to 2.77 Å), 6.3 V–P (2.51 to 2.57 Å) and 3.1 V–V (3.18 Å) bonds per nm², for the two new faces together.", "The remaining notes are on the crystal's structure and ground state.", "In its magnetic order, a distortion strains the crystal by up to 0.4% and shifts atoms by up to 0.04 Å, which is averaged out in the structure that is given.", "The ground state's bands, in r²SCAN, touch or overlap only slightly, and that functional can close a real gap."]}, "run_times": {"this_property": ["The learned potential PET-OMat, first guess at the structure, which DFT may not use (24 atoms): 12 s on 4 vCPUs (AMD EPYC).", "The learned potential PET-OMat, screening and relaxations of candidate slabs, 3 runs (at most 96 atoms): from 96 s (1 face) to 4.1 min (11 faces) on 16 vCPUs (AMD EPYC), summing to 7.8 min.", "r²SCAN relaxation in a fixed cell, 3 runs (spin-polarised, cell with vacuum): from 11 min (48 atoms, 36 k-points, 8 steps) to 18 min (96 atoms, 18 k-points, 6 steps) on 16 vCPUs (Intel Xeon), summing to 43 min.", "r²SCAN single point, 6 runs (spin-polarised): from 1.8 min (48 atoms, 352 k-points) to 22 min (72 atoms, 48 k-points, cell with vacuum) on 16 vCPUs, summing to 40 min.", "r²SCAN relaxation in a fixed cell (48 atoms, 42 k-points, spin-polarised, cell with vacuum, 7 steps): 4.0 min on 16 vCPUs (AMD EPYC).", "r²SCAN single point, 2 runs (spin-polarised): 2.1 min (48 atoms, 80 k-points, cell with vacuum) and 2.4 min (24 atoms, 800 k-points) on 16 vCPUs (AMD EPYC).", "Together these used 27 vCPU-hours.", "These runs were for 4 cuts of its faces together."]}}